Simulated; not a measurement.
{"formula": "BaSr3N2H2", "space_group": "Cm", "property": "refractive index and optical absorption", "method": {"name": "r²SCAN by independent particles, moved to HSE06's gap, without excitons, local fields, phonons or spin–orbit coupling", "program": "dft", "known_error": "In our tests on 54 crystals with direct gaps over 1.2 eV, it missed the refractive index measured below the gap by 3% on average, while Abbe numbers were about a quarter too high, and absorption near the edge was often only half the measured."}, "notes": ["The onsets share the error of HSE06's gap. In our tests on 150 semiconductors to which it gave 1 to 4 eV, HSE06 missed the measured gap by 0.3 eV on average, and was up to about 1 eV too narrow in ionic ones.", "Coordinates of k are in the reciprocal axes of the conventional cell.", "The remaining notes are on the crystal's structure and ground state.", "The gap in r²SCAN is typically 20 to 30% too narrow, by our tests."], "values": {"refractive_index_at_long_wavelengths": 2.26, "electronic_permittivity": 5.11, "refractive_index_at_589_nm": 2.48, "refractive_index_at_589_nm_by_polarisation": {"along b": 2.46, "along c": 2.46, "perpendicular to the bc plane": 2.52}, "birefringence_at_long_wavelengths": 0.034, "birefringence_at_589_nm": 0.06, "abbe_number": null, "onset_of_direct_absorption_at_1_per_μm_eV": 2.59, "onset_above_band_gap_eV": 0.11, "onset_of_direct_absorption_at_10_per_μm_eV": 3.05, "direct_absorption_at_589_nm_per_μm": 0, "efficiency_of_an_ideal_solar_cell_0.5_μm_thick_by_direct_absorption_percent": 10.2}, "structure": {"cell": {"a": 13.107, "b": 3.845, "c": 6.686, "beta": 100}, "sites": [["Ba", "2a", 0, 0, 0], ["Sr", "2a", 0.2195, 0, 0.7386], ["Sr", "2a", 0.507, 0, 0.5016], ["Sr", "2a", 0.7205, 0, 0.2436], ["N", "2a", 0.1113, 0, 0.3752], ["N", "2a", 0.6162, 0, 0.869], ["H", "2a", 0.3501, 0, 0.1414], ["H", "2a", 0.8573, 0, 0.6011]], "relaxed_in": "r²SCAN", "starting_structure": "a calculated one, made by putting other elements into a structure from the Materials Project or the Crystallography Open Database and relaxing it with the learned potential PET-OMat"}, "ground_state": {"method": "r²SCAN", "program": "dft", "energy_above_hull_meV_per_atom": 11, "magnetic_order": "none"}, "notes_on_the_results": {"notes": ["Every transition is moved up by 0.61 eV, which makes the least direct gap 2.55 eV, as in HSE06. The band gap in HSE06 is 2.47 eV, and without phonons nothing is absorbed between the two.", "The transition across r²SCAN's least direct gap, at the zone-boundary point k = (0.5, 0.5, −0.5), is weak: its Kane energy 2|p|²/m is 0.17 eV, as a mean over polarisations. That is summed over the 2 transitions within about 0.03 eV of the lowest. No transition at that point up to 3.0 eV higher has a mean Kane energy of 1 eV.", "The polarisations' onsets lie close together: their spread, from where one reaches 1 per μm to where all do, is 0.07 eV.", "Up to 10 eV, the mean ε₂, smoothed by 0.1 eV, has peaks of 7.7 at 3.7 eV, 5.1 at 6.3 eV and 3.5 at 9.1 eV.", "The mean index rises by 0.2864 from 656 to 486 nm, for an Abbe number of 5.2, which doesn't count, since the crystal absorbs at or near those wavelengths.", "Sunlight (AM1.5G) offers 6.6 mA/cm² above the band gap of 2.47 eV, of which a film 500 nm thick on a mirror, with no reflection at its front, absorbs 5.1 by direct transitions. With only the radiative loss of a perfect absorber with that gap, a film's efficiency would be 10.2%."]}, "run_times": {"this_property": ["HSE06 single point with band energies (8 atoms, 72 k-points, bands at 5 k-points): 21 s on 16 vCPUs (Intel Xeon).", "r²SCAN single point with independent-particle optics (8 atoms, 120 k-points, 60-point k-mesh for the optics, 79 bands, k·p interpolation between the k-points): 32 s on 4 vCPUs (Intel Xeon).", "r²SCAN single point with independent-particle optics (8 atoms, 120 k-points, 1 k-point for the optics, 34 empty bands): 15 s on 4 vCPUs (Intel Xeon).", "Together these used 8.7 vCPU-minutes."]}}